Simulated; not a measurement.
{"formula": "KFeGaF6", "space_group": "C2/c", "property": "refractive index and optical absorption", "method": {"name": "r²SCAN+U by independent particles, moved to HSE06's gap, without excitons, local fields, phonons or spin–orbit coupling", "program": "dft", "known_error": "We have no test on magnets, and in our tests on 54 other crystals with direct gaps over 1.2 eV, it missed the refractive index measured below the gap by 3% on average."}, "notes": ["In a magnet one shift for all transitions is crude, and those within an ion's own shell, which colour many such crystals, are missing.", "The onsets share the error of HSE06's gap. In our tests on 44 magnetic insulators of 3d metals, HSE06 missed the measured gap, mostly an edge of absorption, by 0.7 eV on average, and was usually too wide.", "The remaining notes are on the crystal's structure and ground state.", "The crystal's structure is within 0.1 Å of space group P-31c.", "In our tests on five chlorides and bromides, the gap in r²SCAN with a U was up to 1.5 eV too narrow. We have tested no fluoride, whose gap may be several eV too narrow.", "r²SCAN+U can choose the wrong magnetic order, or give one to a crystal that really has none.", "With a U, an order of the d orbitals can distort a crystal far more than it really does."], "caution": "Some of these results are doubtful; see the notes after them.", "structure": {"cell": {"a": 5.339, "b": 9.292, "c": 11.212, "beta": 90.04}, "sites": [["K", "4a", 0, 0, 0], ["Fe", "4e", 0, 0.3336, 0.25], ["Ga", "4e", 0, 0.667, 0.25], ["F", "8f", 0.1225, 0.4882, 0.8445], ["F", "8f", 0.1656, 0.1962, 0.8466], ["F", "8f", 0.2025, 0.1802, 0.343]], "relaxed_in": "r²SCAN+U (U = 2.5 eV on Fe)", "starting_structure": "a calculated one from the Alexandria database"}, "values": {"refractive_index_at_long_wavelengths": 1.41, "electronic_permittivity": 2.0, "refractive_index_at_589_nm": 1.42, "birefringence_at_long_wavelengths": 0.009, "birefringence_at_589_nm": 0.009, "abbe_number": 79, "onset_of_direct_absorption_at_1_per_μm_eV": 7.24, "onset_above_band_gap_eV": 3.55, "onset_of_direct_absorption_at_10_per_μm_eV": 8.18, "direct_absorption_at_589_nm_per_μm": 0, "efficiency_of_an_ideal_solar_cell_0.5_μm_thick_by_direct_absorption_percent": 0.0}, "ground_state": {"method": "r²SCAN+U", "program": "dft", "energy_above_hull_meV_per_atom": 14, "magnetic_order": "ferromagnetic", "kind_of_order_is_decided_in_this_method": false}, "notes_on_the_results": {"notes": ["Every transition is moved up by 0.66 eV, which makes the least direct gap 3.88 eV, as in HSE06. The band gap in HSE06 is 3.69 eV, and without a phonon or the flip of a spin nothing is absorbed between the two.", "The transition across r²SCAN+U's least direct gap, at Γ, is forbidden or nearly so: its Kane energy 2|p|²/m is under 0.01 eV. No transition at that point up to 3.0 eV higher has a mean Kane energy of 1 eV.", "Direct absorption that is under 1 per μm, but can still matter in a thick piece, begins at the least direct gap of 3.88 eV.", "Some polarisation reaches 1 per μm at 5.97 eV, but from 5.99 to 7.16 eV none does, and only at 7.35 eV do they all. The first polarisation lies at 9° from a and the last at 12° from c, 87° apart. In between, the strongest absorption falls back to 0.23 per μm, at 6.06 eV.", "Up to 11 eV, the mean ε₂, smoothed by 0.1 eV, has a peak of 1.3 at 10.1 eV.", "A weaker band lies below the main absorption, and the onset at 1 per μm may be either's.", "The remaining notes are on the crystal's structure and ground state.", "The crystal's relaxation began in space group P-31c with 18 atoms in the primitive cell, and didn't keep that symmetry.", "The magnetic order is undecided, since the lowest states are too close to rank with confidence.", "The gap depends on the order: in r²SCAN+U and on the same k-points, another state, with opposed spins and no net moment, has a gap that is 0.07 eV wider."]}, "run_times": {"this_property": ["HSE06 single point with band energies (18 atoms, 24 k-points, bands at 5 k-points, spin-polarised): 44 s on 16 vCPUs (AMD EPYC).", "r²SCAN+U single point with independent-particle optics (18 atoms, 147 k-points, 152 bands, k·p interpolation between the k-points, spin-polarised): 38 s on 16 vCPUs (AMD EPYC).", "r²SCAN+U single point with independent-particle optics (18 atoms, 147 k-points, 1 k-point for the optics, 40 empty bands, spin-polarised): 73 s on 16 vCPUs (Intel Xeon).", "Together these used 41 vCPU-minutes."]}}